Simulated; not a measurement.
{"formula": "Y3CuGeS7", "space_group": "P6_3", "property": "surface energy and band edges", "of": {"face": "(1 0 -1 1)", "terminations": ["S (out of YS), with half a plane of S at 0.80 Å and Y at 1.29 Å beneath it as cut", "S, with half a plane of S at 0.27 Å, Cu at 0.86 Å, Y (out of YS) at 1.19 Å and Y at 1.61 Å beneath it as cut"]}, "method": {"name": "r²SCAN on a slab", "program": "dft"}, "notes": ["The cut isn't flat, but goes round some atoms.", "The cut breaks 16.7 Y–S (2.74 to 3.31 Å) bonds per nm², besides 1.0 Cu–Cu (2.93 Å) and 1.0 Y–Cu (3.11 Å) contacts, for the two new faces together.", "The slab's two sides differ, so its energy and stress are their means, and any pair of numbers is in the order of the terminations.", "The slab is bare and stoichiometric. A learned potential (PET-OMat) chose its cut.", "The remaining notes are on the crystal's structure and ground state.", "r²SCAN puts Cu's and Ag's filled d levels too high, so such a compound's gap is typically 0.6 to 1.1 eV too narrow, and can close."], "caution": "Some of these results are doubtful; see the notes after them.", "values": {"mean_surface_energy_J_per_m2": null, "ionisation_energy_eV": null, "electron_affinity_eV": null}, "structure": {"cell": {"a": 9.844, "c": 5.855}, "sites": [["Y", "6c", 0.1359, 0.3582, 0], ["Cu", "2a", 0, 0, 0.0673], ["Ge", "2b", "1/3", "2/3", 0.4185], ["S", "2b", "1/3", "2/3", 0.7929], ["S", "6c", 0.0987, 0.577, 0.2593], ["S", "6c", 0.1013, 0.2581, 0.5462]], "relaxed_in": "r²SCAN", "starting_structure": "a calculated one from the Materials Project", "slab": {"atoms": 120, "thickness_A": 24.1, "surface_cell": {"a": 9.84, "b": 11.45, "gamma": 64.6}}}, "ground_state": {"method": "r²SCAN", "program": "dft", "energy_above_hull_meV_per_atom": 0, "magnetic_order": "none"}, "notes_on_the_results": {"notes": ["As cut, the slab has an electric field inside, from a polar cut or from charge that passes between its sides, and it wasn't relaxed. Another termination of this face needn't have one. Such a field tilts a slab's levels, and makes its energy depend on its thickness. So its figures are unreliable, and none is given as a value."], "on_the_method": {"known_error": "None applies, since it gives no value."}}, "run_times": {"this_property": ["The learned potential PET-OMat, first guess at the structure, which DFT may not use (24 atoms): 8 s on 4 vCPUs (Intel Xeon).", "The learned potential PET-OMat, screening and relaxations of candidate slabs, 4 runs (at most 128 atoms): from 74 s (1 face) to 9.3 min (14 faces) on 16 vCPUs (AMD EPYC), summing to 15 min.", "r²SCAN relaxation in a fixed cell, 7 runs (cell with vacuum): from 24 s (48 atoms, 6 k-points, 5 steps) to 93 s (72 atoms, 9 k-points, 7 steps) on 16 vCPUs (AMD EPYC), summing to 5.7 min.", "r²SCAN single point, 23 runs: from 13 s (48 atoms, 6 k-points, cell with vacuum) to 8.2 min (120 atoms, 25 k-points, cell with vacuum) on 16 vCPUs (AMD EPYC), summing to 42 min.", "r²SCAN single point, 5 runs (24 atoms): from 17 s (45 k-points) to 41 s (28 k-points) on 4 vCPUs (AMD EPYC), summing to 2.4 min.", "r²SCAN single point with band energies, 2 runs (72 atoms, 12 k-points, bands at 18 k-points, cell with vacuum): 2.2 min each on 16 vCPUs (AMD EPYC).", "r²SCAN single point with band energies (24 atoms, 36 k-points, bands at 1 k-point): 26 s on 4 vCPUs (AMD EPYC).", "HSE06 single point with band energies (24 atoms, 36 k-points, bands at 3 k-points): 63 s on 16 vCPUs (AMD EPYC).", "HSE06 single point, 3 runs (48 atoms, cell with vacuum): from 99 s (6 k-points) to 2.9 min (9 k-points) on 16 vCPUs (AMD EPYC), summing to 6.3 min.", "Together these used 20 vCPU-hours.", "These runs were for 8 cuts of its faces together."]}}